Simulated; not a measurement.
{"formula": "SrMnOS", "space_group": "Cmc2_1", "property": "altermagnetism and spin splitting", "method": {"name": "r²SCAN", "program": "dft", "known_error": "Its classing of a given order agreed with a second analysis for all 137 antiferromagnets in our tests, so it is as sure as the calculated order and structure."}, "notes": ["The remaining notes are on the crystal's structure and ground state.", "r²SCAN can choose the wrong magnetic order, or give one to a crystal that really has none."], "caution": "The crystal's structure or ground state is in some doubt; see the notes after the results.", "values": {"is_altermagnet": false, "largest_spin_moment_within_a_sphere_μB": 3.73, "best_other_order_less_best_altermagnet_meV_per_magnetic_atom": -47}, "structure": {"cell": {"a": 3.963, "b": 13.534, "c": 6.007}, "sites": [["Sr", "4a", 0, 0.1576, 0], ["Mn", "4a", 0, 0.4367, 0.0796], ["O", "4a", 0, 0.4396, 0.4113], ["S", "4a", 0, 0.1657, 0.4968]], "relaxed_in": "r²SCAN", "starting_structure": "a calculated one from the Open Quantum Materials Database"}, "ground_state": {"method": "r²SCAN", "program": "dft", "energy_above_hull_meV_per_atom": 4, "magnetic_order": "antiferromagnetic"}, "notes_on_the_results": {"notes": ["In the calculated order, spins are opposed in all of the Mn–Mn pairs at 3.46 Å and in all at 3.96 Å. The real crystal's pattern can be another.", "It isn't an altermagnet, since a translation takes one spin's atoms to the other's, which makes the two spins' bands the same at every k-point. Of the orders that were searched, the best altermagnet lies 47 meV per Mn higher. That compares the best order of each sort on the structure and k-points of the search's rougher runs, and so leaves out what each gains by relaxing.", "The remaining notes are on the crystal's structure and ground state.", "Without a U, the gap in r²SCAN of a compound with moments on an open d shell can be several times too narrow."]}}